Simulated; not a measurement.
{"formula": "Na2SbBr5", "space_group": "C2", "property": "band gap", "method": {"name": "HSE06, without phonons or spin–orbit coupling, but for the values that name the coupling", "program": "dft", "known_error": "In our tests on 31 oxides and halides of Zn, Cd, Ga, In, Ge, Sn or Sb, HSE06's gap was nearly always narrower than the measured one, by 0.55 eV on average."}, "notes": ["HSE06's band edges were sought on its k-mesh, at points where the ground state's bands lie at or near their edges, and where its own levels pointed to a narrower gap. So a place that symmetry doesn't fix is usually taken from those bands, and is only rough.", "The change that spin–orbit coupling makes to the gap is from HSE06 made self-consistent with it.", "Coordinates of k are in the reciprocal axes of the conventional cell."], "structure": {"cell": {"a": 13.133, "b": 5.863, "c": 9.066, "beta": 134.36}, "sites": [["Na", "4c", 0.1904, 0, 0.7846], ["Sb", "2a", 0, 0.0008, 0], ["Br", "2a", 0, 0.4519, 0], ["Br", "4c", 0.0921, 0.9968, 0.3819], ["Br", "4c", 0.2161, 0.5007, 0.8101]], "relaxed_in": "r²SCAN+rVV10", "starting_structure": "a calculated one from the Alexandria database"}, "values": {"band_gap_eV": 1.97, "gap_type": "indirect", "valence_top_at": "near k = (0.01, 0.49, −0.5)", "conduction_bottom_at": "near k = (0.02, 0.5, 0)", "least_direct_gap_eV": 2.03, "least_direct_gap_at": "near k = (0.01, 0.49, −0.5)", "band_gap_with_spin_orbit_eV": 1.92, "least_direct_gap_with_spin_orbit_eV": 1.97}, "ground_state": {"method": "r²SCAN+rVV10", "program": "dft", "energy_above_hull_meV_per_atom": 50, "band_gap_eV": 1.57, "band_gap_with_spin_orbit_eV": 1.52, "magnetic_order": "none"}, "run_times": {"this_property": ["HSE06 single point with band energies, 2 runs (8 atoms): 18 s (18 k-points, bands at 2 k-points) and 19 s (45 k-points, bands at 6 k-points) on 16 vCPUs (Intel Xeon).", "HSE06+SOC single point with band energies (8 atoms, 18 k-points, bands at 2 k-points): 1.8 min on 16 vCPUs (Intel Xeon).", "Together these used 39 vCPU-minutes."]}}